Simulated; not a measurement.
{"formula": "OsO2", "space_group": "P4_2/mnm", "property": "relaxed structure and ground state", "method": {"name": "MS2", "program": "VASP 6.6.1", "in_general": "The crystal is relaxed with density functional theory in VASP, a plane-wave PAW code, using MS2, a meta-GGA functional, with spin. DFT starts from a learned potential's guess (PET-MAD or PET-OMat) where that lies near the starting structure, and from the starting structure too where the guess goes far. A few collinear magnetic orders are tried wherever a moment survives, and the relaxation keeps the starting symmetry unless such an order lowers it. All this is at 0 K, for perfectly ordered crystals, without zero-point energy, spin–orbit coupling, a Hubbard U or long-range dispersion forces. VASP gives the energies, forces and stresses, and our own optimiser moves the atoms and the cell, with the stress corrected for the finite cutoff. In our tests, runs on one structure settled in states up to 0.17 eV per atom apart, and volumes were up to 8% too small."}, "structure": {"cell": {"a": 4.458, "c": 3.199}, "sites": [["Os", "2a", 0, 0, 0], ["O", "4f", 0.3086, 0.3086, 0]], "relaxed_in": "MS2", "starting_structure": "a measured one from the Crystallography Open Database", "before_relaxation": {"space_group": "P4_2/mnm", "cell": {"a": 4.5, "c": 3.184}, "sites": [["Os", "2a", 0, 0, 0], ["O", "4f", 0.3081, 0.3081, 0]]}}, "values": {"volume_Å3_per_atom": 10.59, "density_g_per_cm3": 11.61, "formation_energy_eV_per_atom": -0.841, "band_gap_eV": 0.0, "magnetic_order": "none"}, "measured": ["Measured at an unlisted temperature: a = 4.500 Å and c = 3.184 Å (Baur and Khan, Acta Crystallographica B, 1971; COD 9007542). The relaxed volume is 1.4% smaller. In the measured cell, the relaxed fractional coordinates put every atom within 0.01 Å of its measured place."], "notes_on_the_results": {"notes": ["Relaxed OsO₂: space group P4_2/mnm, 6 atoms in the primitive cell, 10.59 Å³ per atom, 11.61 g/cm³", "Neighbours: Os has 6 O (2 at 1.95 and 4 at 2.00 Å) [OsO₆ octahedron, angles 74 to 106°]. O has 3 Os (1 at 1.95 and 2 at 2.00 Å). The shortest Os–Os distance is 3.20 Å.", "Formation energy: −0.841 eV per atom, from hcp Os (space group P6_3/mmc) and O₂ molecules.", "Magnetism: no moments. No lower state came from starting with parallel or opposed spins.", "Band gap (MS2): none, so it is a metal. The density of states at the Fermi level, averaged over about 0.1 eV, is 0.33 per eV per atom."]}, "run_times": {"this_calculation": ["VASP, MS2 single point, 10 runs: from 31 s (6 atoms, 200 k-points, light settings) to 4.9 min (12 atoms, 96 k-points, spin-polarised, light settings) on 4 vCPUs (AMD EPYC), summing to 22 min.", "The learned potential PET-OMat, finite-difference Hessian to precondition DFT's relaxation (6 atoms): 8 s on 4 vCPUs (AMD EPYC).", "VASP, MS2 relaxation (6 atoms, 300 k-points, 4 steps): 2.6 min on 4 vCPUs (AMD EPYC).", "VASP, MS2 single point with band energies (6 atoms, 686 k-points, bands at 183 k-points): 2.3 min on 4 vCPUs (Intel Xeon).", "Together these used 1.8 vCPU-hours."]}}